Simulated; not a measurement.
{"formula": "Ba3Rh2HfO9", "space_group": "P-3m1", "property": "orbital make-up of the electronic states", "method": {"name": "r²SCAN, with Löwdin's projections of the states", "program": "our DFT code", "known_error": "In our tests on 61 crystals, our DFT code and VASP agreed within 0.05 eV on a centre and 1 point on a share nine times in ten, but another choice of orbitals often changes a share by 10 to 60% of itself, and typically moves a centre by 0.1 eV, or by 0.3 for an early metal's d and 0.7 for a metal's p."}, "notes": ["Our DFT code projects the states on free atoms' orbitals, made orthogonal by Löwdin's method, and our own script averages over energy, so counts and shares are approximate.", "A shell's centre is the mean energy of the middle 80% of its filled states, over all its element's atoms, and its marks are the means around their 10% and 90% points. Its count includes its share of the bonds, so a formally empty shell has one too.", "What a shell has below the lowest energy that is counted, as in the 2s bands of N, O and F, is left out, so its count can be short.", "Energies are from the Fermi level, and states are counted down to −12 eV, or −17 for Ba 5p. A shell may have gaps between its marks, so its centre is a mean and needn't be a level. Weight in a distant band can pull a mark far out, and the centre too.", "Densities of states are of both spins, and are converged to about 5%, except beside narrow peaks and in dips. Those at the Fermi level are averaged over about 0.1 eV, so beside a steep edge they take in its tail.", "The rest of the states lies in shells that aren't named, such as most elements' outer s, or in no orbital, as between the atoms. Most metals' empty p shells aren't projected on, so their neighbours' counts and shares take in part of that weight.", "The empty d shell of Ba is projected on for the shares, and not for the counts.", "The d shell of Ba is wide enough to take in part of the neighbours' states, so its weight at the Fermi level can be too high.", "These states are calculated without spin–orbit coupling, which would split Ba 5p and Hf 5d.", "The remaining notes are on the crystal's structure and ground state.", "Without a U, r²SCAN can turn an insulating oxide or halide with moments into a metal.", "The magnetic orders were compared without spin–orbit coupling, which is strong on Rh, and can change which is lowest.", "r²SCAN can give a metal moments that are too large, or that the real one lacks, and can choose the wrong order."], "caution": "The crystal's structure or ground state is in some doubt; see the notes after the results.", "structure": {"cell": {"a": 5.732, "c": 7.038}, "sites": [["Ba", "1a", 0, 0, 0], ["Ba", "2d", "1/3", "2/3", 0.3226], ["Rh", "2d", "1/3", "2/3", 0.835], ["Hf", "1b", 0, 0, 0.5], ["O", "3e", 0.5, 0, 0], ["O", "6i", 0.17, 0.83, 0.6697]], "relaxed_in": "r²SCAN", "starting_structure": "a calculated one from the Alexandria database"}, "values": {"filled_shells": {"Ba 5p": {"electrons_per_atom": 5.9, "centre_eV": -11.35, "lower_mark_eV": -11.7, "upper_mark_eV": -9.7}, "Rh 4d": {"electrons_per_atom": 7.0, "centre_eV": -3.68, "lower_mark_eV": -6.4, "upper_mark_eV": -0.5}, "Hf 5d": {"electrons_per_atom": 1.9, "centre_eV": -4.23, "lower_mark_eV": -7.5, "upper_mark_eV": -2.2}, "O 2p": {"electrons_per_atom": 5.1, "centre_eV": -3.31, "lower_mark_eV": -6.0, "upper_mark_eV": -1.2}}, "states_at_the_fermi_level_per_eV_per_atom": 0.53, "mean_states_per_eV_per_atom_in_ranges_from_the_fermi_level": {"−1.5 to 0 eV": 0.45, "−0.3 to 0 eV": 0.33, "0 to 0.3 eV": 0.44, "0 to 1.5 eV": 0.19}, "shares_at_the_fermi_level_percent": {"Rh 4d": 51, "O 2p": 42, "Ba 5d": 3, "Hf 5d": 1, "the rest": 2}, "states_at_the_fermi_level_per_eV_per_atom_of_its_element": {"Ba 5d": 0.091, "Rh 4d": 2.04, "Hf 5d": 0.059, "O 2p": 0.38}}, "ground_state": {"method": "r²SCAN", "program": "our DFT code", "energy_above_hull_meV_per_atom": 39, "magnetic_order": "ferromagnetic"}, "notes_on_the_results": {"notes": ["Within 1.5 eV of the Fermi level the density of states, per eV and atom and averaged over about 0.1 eV, is highest (0.77) at −0.55 eV. It stays above half of that from −0.97 to −0.33 eV. Unaveraged, it is under 0.002, as in a gap or a very light band, from about +0.32 to +0.72 eV.", "The remaining notes are on the crystal's structure and ground state.", "The Rh ions lie on a symmetry axis and, by a rough count from the net moment, may have their d level partly filled. Uniform strains that split it led to no clearly lower state, but no run started from a Jahn–Teller distortion that alternates from ion to ion. So r²SCAN could have missed a gap that needs such a distortion, or an order of the orbitals or charges.", "The ground state's Fermi level lies about 0.3 eV below a gap of about 0.4 eV, with 2 holes between them for every 15 atoms."]}, "run_times": {"this_property": ["Our DFT code, r²SCAN single point with density of states, 2 runs (15 atoms, 245 k-points, 1,690-point k-mesh for the density of states, spin-polarised): 54 s each on 16 vCPUs (AMD EPYC).", "Of these, the runs added for the analysis of the shells (methods run: r²SCAN) used 14 vCPU-minutes.", "Of these, the runs added for the analysis of the Fermi level (methods run: r²SCAN) used 14 vCPU-minutes.", "A calculation may also rest on runs that weren't added for it."]}}